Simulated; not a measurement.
{"material": "amorphous BScO₃ on GaN", "family": "amorphous insulators on GaN and silicon carbide", "design": {"channel": "GaN", "host": "B", "guest": "Sc", "share": 0.5, "nitrogen": 0}, "what": "one periodic stack of amorphous BScO₃ and GaN(0001), with two interfaces", "formula": "Ga120Sc25B25H18N120O84", "method": "Quenched from the melt with the learned potential PET-MAD, and partly relaxed in r²SCAN with the channel's inner planes held. The barriers use this stack's line-up, HSE06 edges for the channel, and dielectric-dependent PBE0 edges for the vibrating glass. The channel is two mirrored halves, whose backs are capped with hydrogen and face each other across a gap.", "check_against_measurements": {"summary": "Barriers for holes were compared with 18 photoemission values from three groups, mostly of simple oxides on GaN. A change of insulator within one group's values was 0.63 eV off, against 1.03 eV for predicting no change, but among the metal oxides alone it was hardly better than predicting no change. Barriers for electrons failed the same check (1.6 eV off, no better than no change), and oxynitrides, the interface's own dipole and the other properties are unchecked.", "properties": {"barrier for holes": {"bar": "missed, with an error in a change of 0.63 eV, where 0.5 was allowed and predicting no change gives 1.03", "least_change_taken_as_resolved": "0.65 eV"}}, "failed": {"barrier for electrons": "an error in a change of 1.63 eV, against a bar of 0.50 and 1.60 for predicting no change"}}, "known_limit": "Against 12 measured cases on GaN and SiC, ten of this method's conduction edges were within about 0.8 eV, as often high as low. MgO's was about 3 eV too low, and that of an oxide of Al and Ti 1.5 eV too high. So a change in the barrier for electrons between insulators was no better than predicting none.", "caveats": ["By our own rule, a cell is partly crystallised if its cations' strongest Bragg peak is over half a perfect crystal's. Glassy ones have 0.15 to 0.4 of it, and some lie between.", "The hybrid's gaps of these glasses can miss those of real films by about 2 eV either way. Silica's is 9.9 eV against a measured 8.9 (Afanas'ev and Stesmans, 2000), and MgO's barriers on GaN are 2.3 eV for holes and 0.1 for electrons, against a measured 1.2 and 2.8 (Supardan and colleagues, 2019)."], "quench_ps": 13.8, "partly_crystallised": false, "strongest_bragg_peak_of_the_cations": 0.22, "barriers_ev": {"electrons": 3.016, "holes": 1.317}, "r2scan_gap_at_one_k_point_ev": 2.169, "largest_force_left_ev_angstrom": 0.369, "structure_from_learned_potential": {"lattice_angstrom": [[9.567, 5.524, 0.0], [-9.567, 5.524, 0.0], [0.0, 0.0, 50.013]], "sites_fractional": [["Ga", 0.0022, 0.4923, 0.5621], ["Ga", 0.1671, 0.8286, 0.561], ["Ga", 0.006, 0.9961, 0.5618], ["Ga", 0.1707, 0.3309, 0.562], ["Ga", 0.3367, 0.6664, 0.5592], ["Ga", 0.3327, 0.1599, 0.5572], ["Ga", 0.5022, 0.4946, 0.5616], ["Ga", 0.6756, 0.8324, 0.5606], ["Ga", 0.4982, 0.9903, 0.559], ["Ga", 0.6648, 0.3242, 0.5597], ["Ga", 0.8376, 0.6623, 0.562], ["Ga", 0.8364, 0.1573, 0.5614], ["N", 0.1649, 0.6613, 0.5483], ["N", 0.334, 0.9918, 0.5464], ["N", 0.1673, 0.165, 0.5477], ["N", 0.3363, 0.4979, 0.5486], ["N", 0.5082, 0.8303, 0.5472], ["N", 0.5007, 0.3287, 0.5474], ["N", 0.6699, 0.6621, 0.5491], ["N", 0.8412, 0.9957, 0.5476], ["N", 0.6685, 0.158, 0.5483], ["N", 0.8336, 0.4938, 0.5489], ["N", 0.9999, 0.8274, 0.5479], ["N", 0.0015, 0.3261, 0.5487], ["Ga", 0.1657, 0.666, 0.5093], ["Ga", 0.333, 0.9981, 0.5081], ["Ga", 0.1654, 0.1665, 0.5089], ["Ga", 0.3335, 0.4992, 0.5094], ["Ga", 0.5015, 0.833, 0.5086], ["Ga", 0.5004, 0.3335, 0.5086], ["Ga", 0.6674, 0.6662, 0.5096], ["Ga", 0.8348, 0.9996, 0.509], ["Ga", 0.6674, 0.1654, 0.5091], ["Ga", 0.834, 0.4999, 0.5096], ["Ga", 0.9997, 0.8327, 0.5093], ["Ga", 0.0003, 0.3324, 0.5096], ["N", 0.0, 0.5, 0.4963], ["N", 0.1667, 0.8333, 0.4963], ["N", 0.0, 0.0, 0.4963], ["N", 0.1667, 0.3333, 0.4963], ["N", 0.3333, 0.6667, 0.4963], ["N", 0.3333, 0.1667, 0.4963], ["N", 0.5, 0.5, 0.4963], ["N", 0.6667, 0.8333, 0.4963], ["N", 0.5, 0.0, 0.4963], ["N", 0.6667, 0.3333, 0.4963], ["N", 0.8333, 0.6667, 0.4963], ["N", 0.8333, 0.1667, 0.4963], ["Ga", 0.0, 0.5, 0.4571], ["Ga", 0.1667, 0.8333, 0.4571], ["Ga", 0.0, 0.0, 0.4571], ["Ga", 0.1667, 0.3333, 0.4571], ["Ga", 0.3333, 0.6667, 0.4571], ["Ga", 0.3333, 0.1667, 0.4571], ["Ga", 0.5, 0.5, 0.4571], ["Ga", 0.6667, 0.8333, 0.4571], ["Ga", 0.5, 0.0, 0.4571], ["Ga", 0.6667, 0.3333, 0.4571], ["Ga", 0.8333, 0.6667, 0.4571], ["Ga", 0.8333, 0.1667, 0.4571], ["N", 0.1667, 0.6667, 0.4443], ["N", 0.3333, 1.0, 0.4443], ["N", 0.1667, 0.1667, 0.4443], ["N", 0.3333, 0.5, 0.4443], ["N", 0.5, 0.8333, 0.4443], ["N", 0.5, 0.3333, 0.4443], ["N", 0.6667, 0.6667, 0.4443], ["N", 0.8333, 1.0, 0.4443], ["N", 0.6667, 0.1667, 0.4443], ["N", 0.8333, 0.5, 0.4443], ["N", 0.0, 0.8333, 0.4443], ["N", 1.0, 0.3333, 0.4443], ["Ga", 0.1667, 0.6667, 0.4052], ["Ga", 0.3333, 1.0, 0.4052], ["Ga", 0.1667, 0.1667, 0.4052], ["Ga", 0.3333, 0.5, 0.4052], ["Ga", 0.5, 0.8333, 0.4052], ["Ga", 0.5, 0.3333, 0.4052], ["Ga", 0.6667, 0.6667, 0.4052], ["Ga", 0.8333, 1.0, 0.4052], ["Ga", 0.6667, 0.1667, 0.4052], ["Ga", 0.8333, 0.5, 0.4052], ["Ga", 0.0, 0.8333, 0.4052], ["Ga", 1.0, 0.3333, 0.4052], ["N", 0.0, 0.5, 0.3924], ["N", 0.1667, 0.8333, 0.3924], ["N", 0.0, 0.0, 0.3924], ["N", 0.1667, 0.3333, 0.3924], ["N", 0.3333, 0.6667, 0.3924], ["N", 0.3333, 0.1667, 0.3924], ["N", 0.5, 0.5, 0.3924], ["N", 0.6667, 0.8333, 0.3924], ["N", 0.5, 0.0, 0.3924], ["N", 0.6667, 0.3333, 0.3924], ["N", 0.8333, 0.6667, 0.3924], ["N", 0.8333, 0.1667, 0.3924], ["Ga", 0.0, 0.5, 0.3533], ["Ga", 0.1667, 0.8333, 0.3533], ["Ga", 0.0, 0.0, 0.3533], ["Ga", 0.1667, 0.3333, 0.3533], ["Ga", 0.3333, 0.6667, 0.3533], ["Ga", 0.3333, 0.1667, 0.3533], ["Ga", 0.5, 0.5, 0.3533], ["Ga", 0.6667, 0.8333, 0.3533], ["Ga", 0.5, 0.0, 0.3533], ["Ga", 0.6667, 0.3333, 0.3533], ["Ga", 0.8333, 0.6667, 0.3533], ["Ga", 0.8333, 0.1667, 0.3533], ["N", 0.1667, 0.6667, 0.3405], ["N", 0.3333, 1.0, 0.3405], ["N", 0.1667, 0.1667, 0.3405], ["N", 0.3333, 0.5, 0.3405], ["N", 0.5, 0.8333, 0.3405], ["N", 0.5, 0.3333, 0.3405], ["N", 0.6667, 0.6667, 0.3405], ["N", 0.8333, 1.0, 0.3405], ["N", 0.6667, 0.1667, 0.3405], ["N", 0.8333, 0.5, 0.3405], ["N", 0.0, 0.8333, 0.3405], ["N", 1.0, 0.3333, 0.3405], ["H", 0.3333, 1.0, 0.3201], ["H", 0.1667, 0.1667, 0.3201], ["H", 0.3333, 0.5, 0.3201], ["H", 0.5, 0.8333, 0.3201], ["H", 0.6667, 0.6667, 0.3201], ["H", 0.6667, 0.1667, 0.3201], ["H", 0.8333, 0.5, 0.3201], ["H", 0.0, 0.8333, 0.3201], ["H", 1.0, 0.3333, 0.3201], ["Ga", 0.9959, 0.5033, 0.0022], ["Ga", 0.1638, 0.8346, 0.001], ["Ga", 0.0053, 0.9968, 0.9984], ["Ga", 0.1672, 0.3323, 0.9997], ["Ga", 0.3294, 0.6671, 0.9993], ["Ga", 0.3359, 0.1727, 0.9999], ["Ga", 0.5026, 0.5055, 1.0], ["Ga", 0.6673, 0.8347, 0.0028], ["Ga", 0.5046, 0.9984, 0.9985], ["Ga", 0.6586, 0.3317, 0.0004], ["Ga", 0.8239, 0.665, 0.9982], ["Ga", 0.8342, 0.1677, 0.0057], ["N", 0.1637, 0.6684, 0.0138], ["N", 0.3377, 0.0022, 0.0112], ["N", 0.1662, 0.1668, 0.0124], ["N", 0.3303, 0.4999, 0.0117], ["N", 0.4969, 0.8326, 0.0133], ["N", 0.4985, 0.338, 0.014], ["N", 0.6661, 0.6701, 0.0145], ["N", 0.8416, 0.0041, 0.0127], ["N", 0.6665, 0.1663, 0.0129], ["N", 0.8256, 0.4981, 0.0124], ["N", 0.9939, 0.8282, 0.0128], ["N", 0.0013, 0.3361, 0.0124], ["Ga", 0.1673, 0.6677, 0.0523], ["Ga", 0.3344, 0.0005, 0.0512], ["Ga", 0.1667, 0.1664, 0.0515], ["Ga", 0.3338, 0.5005, 0.0513], ["Ga", 0.4989, 0.8331, 0.052], ["Ga", 0.4996, 0.3344, 0.0522], ["Ga", 0.6669, 0.6663, 0.0525], ["Ga", 0.8352, 0.9992, 0.0525], ["Ga", 0.665, 0.1664, 0.0525], ["Ga", 0.8315, 0.5004, 0.0517], ["Ga", 0.9983, 0.8319, 0.0516], ["Ga", 0.0019, 0.335, 0.0526], ["N", 0.0, 0.5, 0.0647], ["N", 0.1667, 0.8333, 0.0647], ["N", 0.0, 0.0, 0.0647], ["N", 0.1667, 0.3333, 0.0647], ["N", 0.3333, 0.6667, 0.0647], ["N", 0.3333, 0.1667, 0.0647], ["N", 0.5, 0.5, 0.0647], ["N", 0.6667, 0.8333, 0.0647], ["N", 0.5, 0.0, 0.0647], ["N", 0.6667, 0.3333, 0.0647], ["N", 0.8333, 0.6667, 0.0647], ["N", 0.8333, 0.1667, 0.0647], ["Ga", 0.0, 0.5, 0.1039], ["Ga", 0.1667, 0.8333, 0.1039], ["Ga", 0.0, 0.0, 0.1039], ["Ga", 0.1667, 0.3333, 0.1039], ["Ga", 0.3333, 0.6667, 0.1039], ["Ga", 0.3333, 0.1667, 0.1039], ["Ga", 0.5, 0.5, 0.1039], ["Ga", 0.6667, 0.8333, 0.1039], ["Ga", 0.5, 0.0, 0.1039], ["Ga", 0.6667, 0.3333, 0.1039], ["Ga", 0.8333, 0.6667, 0.1039], ["Ga", 0.8333, 0.1667, 0.1039], ["N", 0.1667, 0.6667, 0.1167], ["N", 0.3333, 1.0, 0.1167], ["N", 0.1667, 0.1667, 0.1167], ["N", 0.3333, 0.5, 0.1167], ["N", 0.5, 0.8333, 0.1167], ["N", 0.5, 0.3333, 0.1167], ["N", 0.6667, 0.6667, 0.1167], ["N", 0.8333, 1.0, 0.1167], ["N", 0.6667, 0.1667, 0.1167], ["N", 0.8333, 0.5, 0.1167], ["N", 0.0, 0.8333, 0.1167], ["N", 1.0, 0.3333, 0.1167], ["Ga", 0.1667, 0.6667, 0.1558], ["Ga", 0.3333, 1.0, 0.1558], ["Ga", 0.1667, 0.1667, 0.1558], ["Ga", 0.3333, 0.5, 0.1558], ["Ga", 0.5, 0.8333, 0.1558], ["Ga", 0.5, 0.3333, 0.1558], ["Ga", 0.6667, 0.6667, 0.1558], ["Ga", 0.8333, 1.0, 0.1558], ["Ga", 0.6667, 0.1667, 0.1558], ["Ga", 0.8333, 0.5, 0.1558], ["Ga", 0.0, 0.8333, 0.1558], ["Ga", 1.0, 0.3333, 0.1558], ["N", 0.0, 0.5, 0.1686], ["N", 0.1667, 0.8333, 0.1686], ["N", 0.0, 0.0, 0.1686], ["N", 0.1667, 0.3333, 0.1686], ["N", 0.3333, 0.6667, 0.1686], ["N", 0.3333, 0.1667, 0.1686], ["N", 0.5, 0.5, 0.1686], ["N", 0.6667, 0.8333, 0.1686], ["N", 0.5, 0.0, 0.1686], ["N", 0.6667, 0.3333, 0.1686], ["N", 0.8333, 0.6667, 0.1686], ["N", 0.8333, 0.1667, 0.1686], ["Ga", 0.0, 0.5, 0.2077], ["Ga", 0.1667, 0.8333, 0.2077], ["Ga", 0.0, 0.0, 0.2077], ["Ga", 0.1667, 0.3333, 0.2077], ["Ga", 0.3333, 0.6667, 0.2077], ["Ga", 0.3333, 0.1667, 0.2077], ["Ga", 0.5, 0.5, 0.2077], ["Ga", 0.6667, 0.8333, 0.2077], ["Ga", 0.5, 0.0, 0.2077], ["Ga", 0.6667, 0.3333, 0.2077], ["Ga", 0.8333, 0.6667, 0.2077], ["Ga", 0.8333, 0.1667, 0.2077], ["N", 0.1667, 0.6667, 0.2205], ["N", 0.3333, 1.0, 0.2205], ["N", 0.1667, 0.1667, 0.2205], ["N", 0.3333, 0.5, 0.2205], ["N", 0.5, 0.8333, 0.2205], ["N", 0.5, 0.3333, 0.2205], ["N", 0.6667, 0.6667, 0.2205], ["N", 0.8333, 1.0, 0.2205], ["N", 0.6667, 0.1667, 0.2205], ["N", 0.8333, 0.5, 0.2205], ["N", 0.0, 0.8333, 0.2205], ["N", 1.0, 0.3333, 0.2205], ["H", 0.3333, 1.0, 0.2409], ["H", 0.1667, 0.1667, 0.2409], ["H", 0.3333, 0.5, 0.2409], ["H", 0.5, 0.8333, 0.2409], ["H", 0.6667, 0.6667, 0.2409], ["H", 0.6667, 0.1667, 0.2409], ["H", 0.8333, 0.5, 0.2409], ["H", 0.0, 0.8333, 0.2409], ["H", 1.0, 0.3333, 0.2409], ["O", 0.6781, 0.8657, 0.9672], ["O", 0.5948, 0.6583, 0.7535], ["O", 0.8734, 0.8714, 0.7628], ["O", 0.0585, 0.7547, 0.7866], ["O", 0.5522, 0.4495, 0.7312], ["O", 0.3633, 0.4279, 0.7039], ["Sc", 0.0164, 0.3142, 0.6245], ["O", 0.6038, 0.2771, 0.9656], ["O", 0.753, 0.2604, 0.8947], ["O", 0.843, 0.6565, 0.5999], ["B", 0.0605, 0.5353, 0.8421], ["O", 0.2015, 0.0088, 0.6329], ["O", 0.9557, 0.1634, 0.651], ["O", 0.1485, 0.6306, 0.6835], ["B", 0.6245, 0.5577, 0.7498], ["Sc", 0.6684, 0.6477, 0.6221], ["Sc", 0.0514, 0.051, 0.7545], ["O", 0.3603, 0.6942, 0.7189], ["B", 0.564, 0.7233, 0.9164], ["O", 0.5111, 0.4862, 0.5981], ["O", 0.8531, 0.2987, 0.9469], ["O", 0.3272, 0.1592, 0.824], ["B", 0.4987, 0.4712, 0.7068], ["O", 0.3476, 0.7071, 0.5945], ["O", 0.7819, 0.6584, 0.9626], ["B", 0.1051, 0.2907, 0.938], ["O", 0.7391, 0.0185, 0.7351], ["B", 0.2264, 0.9329, 0.9059], ["O", 0.5387, 0.8256, 0.9298], ["O", 0.2015, 0.4008, 0.6541], ["O", 0.701, 0.9815, 0.6347], ["O", 0.224, 0.8697, 0.6809], ["B", 0.6539, 0.6274, 0.9523], ["O", 0.6918, 0.4834, 0.6425], ["O", 0.8602, 0.3331, 0.642], ["O", 0.5591, 0.9971, 0.9615], ["O", 0.3772, 0.9818, 0.7274], ["Sc", 0.9865, 0.8145, 0.6263], ["O", 0.1411, 0.3168, 0.9622], ["O", 0.2352, 0.0796, 0.7774], ["O", 0.0165, 0.5034, 0.9214], ["B", 0.9468, 0.4353, 0.945], ["Sc", 0.9389, 0.2427, 0.7364], ["O", 0.1874, 0.8117, 0.8272], ["O", 0.0843, 0.1087, 0.7163], ["Sc", 0.1687, 0.6909, 0.943], ["O", 0.574, 0.1689, 0.8601], ["O", 0.8196, 0.7587, 0.6486], ["B", 0.1888, 0.0028, 0.6029], ["Sc", 0.072, 0.2185, 0.6827], ["B", 0.4868, 0.8924, 0.7835], ["O", 0.5798, 0.0349, 0.8977], ["O", 0.7358, 0.5499, 0.7607], ["O", 0.2684, 0.0034, 0.8828], ["O", 0.1836, 0.3416, 0.5991], ["Sc", 0.9248, 0.7283, 0.7541], ["Sc", 0.5618, 0.3151, 0.6703], ["O", 0.488, 0.1978, 0.9261], ["O", 0.7125, 0.8561, 0.5976], ["O", 0.044, 0.9915, 0.963], ["O", 0.012, 0.1927, 0.7657], ["Sc", 0.9576, 0.3555, 0.8929], ["Sc", 0.6825, 0.8596, 0.7619], ["B", 0.0808, 0.7114, 0.8104], ["B", 0.2534, 0.1295, 0.648], ["B", 0.285, 0.1232, 0.8006], ["B", 0.41, 0.8281, 0.6078], ["O", 0.315, 0.1213, 0.5932], ["O", 0.4257, 0.1754, 0.7014], ["B", 0.751, 0.9864, 0.6104], ["O", 0.471, 0.9639, 0.597], ["O", 0.4997, 0.6966, 0.8926], ["O", 0.3796, 0.8621, 0.8546], ["O", 0.4186, 0.8196, 0.6353], ["O", 0.5906, 0.2015, 0.7361], ["B", 0.4747, 0.1255, 0.7222], ["O", 0.4792, 0.6318, 0.6339], ["O", 0.436, 0.7159, 0.6734], ["O", 0.9845, 0.4603, 0.5981], ["O", 0.4005, 0.9407, 0.7903], ["O", 0.5709, 0.1609, 0.6508], ["B", 0.2561, 0.7658, 0.8439], ["B", 0.1293, 0.7341, 0.6728], ["B", 0.7264, 0.0474, 0.7093], ["O", 0.1073, 0.8992, 0.7381], ["O", 0.1958, 0.6293, 0.8513], ["O", 0.5923, 0.5231, 0.6862], ["B", 0.1092, 0.9328, 0.9501], ["O", 0.9029, 0.4001, 0.7425], ["Sc", 0.2099, 0.0239, 0.7043], ["O", 0.9873, 0.4186, 0.8563], ["O", 0.3534, 0.1972, 0.964], ["O", 0.1415, 0.9538, 0.9234], ["O", 0.186, 0.122, 0.6708], ["Sc", 0.3799, 0.0498, 0.8508], ["O", 0.5286, 0.5405, 0.9645], ["O", 0.6104, 0.998, 0.6934], ["O", 0.4463, 0.796, 0.7607], ["O", 0.0935, 0.3922, 0.7093], ["O", 0.8492, 0.1522, 0.6978], ["O", 0.7373, 0.3942, 0.6906], ["Sc", 0.8049, 0.599, 0.6762], ["Sc", 0.3453, 0.4174, 0.6241], ["Sc", 0.486, 0.144, 0.6161], ["O", 0.8385, 0.1179, 0.5978], ["Sc", 0.4044, 0.8588, 0.6934], ["O", 0.0524, 0.9941, 0.5979], ["B", 0.6343, 0.1553, 0.8819], ["O", 0.2624, 0.8282, 0.9117], ["O", 0.9981, 0.5292, 0.9659], ["B", 0.449, 0.7232, 0.6465], ["Sc", 0.4354, 0.8347, 0.8926], ["O", 0.1464, 0.8417, 0.9635], ["O", 0.9116, 0.6272, 0.7169], ["Sc", 0.2509, 0.893, 0.7626], ["O", 0.0132, 0.576, 0.82], ["B", 0.4741, 0.2287, 0.9515], ["B", 0.59, 0.8925, 0.9537], ["Sc", 0.0521, 0.5527, 0.7207], ["Sc", 0.731, 0.4038, 0.7307], ["O", 0.0679, 0.2741, 0.9139], ["B", 0.3353, 0.7207, 0.7439], ["O", 0.2011, 0.6903, 0.7501], ["O", 0.377, 0.2503, 0.6407], ["Sc", 0.7545, 0.1408, 0.6593], ["O", 0.0167, 0.7018, 0.6566], ["O", 0.1674, 0.8622, 0.5973], ["O", 0.6453, 0.6766, 0.927], ["O", 0.6476, 0.2934, 0.5965], ["Sc", 0.6505, 0.1754, 0.9331], ["O", 0.3048, 0.6831, 0.964], ["Sc", 0.2754, 0.527, 0.688], ["Sc", 0.8137, 0.4401, 0.6174], ["O", 0.6115, 0.9195, 0.7927]]}, "structure_after_r2scan": {"lattice_angstrom": [[9.567, 5.524, 0.0], [-9.567, 5.524, 0.0], [0.0, 0.0, 50.013]], "sites_fractional": [["Ga", 0.9989, 0.4972, 0.5626], ["Ga", 0.1661, 0.835, 0.562], ["Ga", 0.0049, 0.0016, 0.5617], ["Ga", 0.1689, 0.3367, 0.5628], ["Ga", 0.3351, 0.6717, 0.5599], ["Ga", 0.3318, 0.1654, 0.5576], ["Ga", 0.5, 0.5006, 0.5623], ["Ga", 0.6735, 0.8383, 0.561], ["Ga", 0.4966, 0.9956, 0.5593], ["Ga", 0.663, 0.3289, 0.5604], ["Ga", 0.8357, 0.6681, 0.5627], ["Ga", 0.8353, 0.1628, 0.5615], ["N", 0.1633, 0.6666, 0.549], ["N", 0.3324, 0.9969, 0.5467], ["N", 0.1665, 0.171, 0.5479], ["N", 0.3344, 0.5029, 0.5489], ["N", 0.5064, 0.8351, 0.5474], ["N", 0.4996, 0.3347, 0.548], ["N", 0.6684, 0.6677, 0.5495], ["N", 0.8397, 0.0006, 0.5478], ["N", 0.6671, 0.1632, 0.5486], ["N", 0.8311, 0.4989, 0.5493], ["N", 0.9991, 0.8323, 0.5483], ["N", 0.0003, 0.3316, 0.549], ["Ga", 0.1654, 0.6668, 0.5097], ["Ga", 0.3327, 0.9986, 0.5084], ["Ga", 0.1654, 0.1675, 0.5091], ["Ga", 0.3333, 0.4998, 0.5097], ["Ga", 0.5014, 0.8336, 0.5088], ["Ga", 0.5004, 0.3344, 0.509], ["Ga", 0.6673, 0.6669, 0.5099], ["Ga", 0.8346, 0.0001, 0.5092], ["Ga", 0.6671, 0.1662, 0.5093], ["Ga", 0.8336, 0.5006, 0.5098], ["Ga", 0.9997, 0.8331, 0.5095], ["Ga", 0.0004, 0.3332, 0.5098], ["N", 0.0, 0.5, 0.4963], ["N", 0.1667, 0.8333, 0.4963], ["N", 0.0, 0.0, 0.4963], ["N", 0.1667, 0.3333, 0.4963], ["N", 0.3333, 0.6667, 0.4963], ["N", 0.3333, 0.1667, 0.4963], ["N", 0.5, 0.5, 0.4963], ["N", 0.6667, 0.8333, 0.4963], ["N", 0.5, 0.0, 0.4963], ["N", 0.6667, 0.3333, 0.4963], ["N", 0.8333, 0.6667, 0.4963], ["N", 0.8333, 0.1667, 0.4963], ["Ga", 0.0, 0.5, 0.4571], ["Ga", 0.1667, 0.8333, 0.4571], ["Ga", 0.0, 0.0, 0.4571], ["Ga", 0.1667, 0.3333, 0.4571], ["Ga", 0.3333, 0.6667, 0.4571], ["Ga", 0.3333, 0.1667, 0.4571], ["Ga", 0.5, 0.5, 0.4571], ["Ga", 0.6667, 0.8333, 0.4571], ["Ga", 0.5, 0.0, 0.4571], ["Ga", 0.6667, 0.3333, 0.4571], ["Ga", 0.8333, 0.6667, 0.4571], ["Ga", 0.8333, 0.1667, 0.4571], ["N", 0.1667, 0.6667, 0.4443], ["N", 0.3333, 1.0, 0.4443], ["N", 0.1667, 0.1667, 0.4443], ["N", 0.3333, 0.5, 0.4443], ["N", 0.5, 0.8333, 0.4443], ["N", 0.5, 0.3333, 0.4443], ["N", 0.6667, 0.6667, 0.4443], ["N", 0.8333, 1.0, 0.4443], ["N", 0.6667, 0.1667, 0.4443], ["N", 0.8333, 0.5, 0.4443], ["N", 0.0, 0.8333, 0.4443], ["N", 1.0, 0.3333, 0.4443], ["Ga", 0.1667, 0.6667, 0.4052], ["Ga", 0.3333, 1.0, 0.4052], ["Ga", 0.1667, 0.1667, 0.4052], ["Ga", 0.3333, 0.5, 0.4052], ["Ga", 0.5, 0.8333, 0.4052], ["Ga", 0.5, 0.3333, 0.4052], ["Ga", 0.6667, 0.6667, 0.4052], ["Ga", 0.8333, 1.0, 0.4052], ["Ga", 0.6667, 0.1667, 0.4052], ["Ga", 0.8333, 0.5, 0.4052], ["Ga", 0.0, 0.8333, 0.4052], ["Ga", 1.0, 0.3333, 0.4052], ["N", 0.0, 0.5, 0.3924], ["N", 0.1667, 0.8333, 0.3924], ["N", 0.0, 0.0, 0.3924], ["N", 0.1667, 0.3333, 0.3924], ["N", 0.3333, 0.6667, 0.3924], ["N", 0.3333, 0.1667, 0.3924], ["N", 0.5, 0.5, 0.3924], ["N", 0.6667, 0.8333, 0.3924], ["N", 0.5, 0.0, 0.3924], ["N", 0.6667, 0.3333, 0.3924], ["N", 0.8333, 0.6667, 0.3924], ["N", 0.8333, 0.1667, 0.3924], ["Ga", 0.0, 0.5, 0.3533], ["Ga", 0.1667, 0.8333, 0.3533], ["Ga", 0.0, 0.0, 0.3533], ["Ga", 0.1667, 0.3333, 0.3533], ["Ga", 0.3333, 0.6667, 0.3533], ["Ga", 0.3333, 0.1667, 0.3533], ["Ga", 0.5, 0.5, 0.3533], ["Ga", 0.6667, 0.8333, 0.3533], ["Ga", 0.5, 0.0, 0.3533], ["Ga", 0.6667, 0.3333, 0.3533], ["Ga", 0.8333, 0.6667, 0.3533], ["Ga", 0.8333, 0.1667, 0.3533], ["N", 0.1667, 0.6667, 0.3405], ["N", 0.3333, 1.0, 0.3405], ["N", 0.1667, 0.1667, 0.3405], ["N", 0.3333, 0.5, 0.3405], ["N", 0.5, 0.8333, 0.3405], ["N", 0.5, 0.3333, 0.3405], ["N", 0.6667, 0.6667, 0.3405], ["N", 0.8333, 1.0, 0.3405], ["N", 0.6667, 0.1667, 0.3405], ["N", 0.8333, 0.5, 0.3405], ["N", 0.0, 0.8333, 0.3405], ["N", 1.0, 0.3333, 0.3405], ["H", 0.3333, 1.0, 0.3201], ["H", 0.1667, 0.1667, 0.3201], ["H", 0.3333, 0.5, 0.3201], ["H", 0.5, 0.8333, 0.3201], ["H", 0.6667, 0.6667, 0.3201], ["H", 0.6667, 0.1667, 0.3201], ["H", 0.8333, 0.5, 0.3201], ["H", 0.0, 0.8333, 0.3201], ["H", 1.0, 0.3333, 0.3201], ["Ga", 0.9971, 0.5035, 0.0019], ["Ga", 0.165, 0.8346, 0.0003], ["Ga", 0.0074, 0.9961, 0.997], ["Ga", 0.1671, 0.3312, 0.9992], ["Ga", 0.3302, 0.6666, 0.999], ["Ga", 0.3368, 0.1719, 0.9997], ["Ga", 0.5029, 0.5044, 0.9998], ["Ga", 0.668, 0.8339, 0.0027], ["Ga", 0.5059, 0.9971, 0.9982], ["Ga", 0.6584, 0.3302, 0.9998], ["Ga", 0.8237, 0.6633, 0.9979], ["Ga", 0.8353, 0.1685, 0.0046], ["N", 0.1649, 0.6689, 0.0135], ["N", 0.3387, 0.0015, 0.0111], ["N", 0.1663, 0.1657, 0.012], ["N", 0.3306, 0.4988, 0.0115], ["N", 0.4978, 0.8319, 0.0133], ["N", 0.4991, 0.3372, 0.0138], ["N", 0.6665, 0.669, 0.0145], ["N", 0.8433, 0.0045, 0.012], ["N", 0.6671, 0.1656, 0.0127], ["N", 0.826, 0.4969, 0.0121], ["N", 0.9948, 0.8277, 0.0122], ["N", 0.0023, 0.3363, 0.0123], ["Ga", 0.1674, 0.668, 0.052], ["Ga", 0.3345, 0.0003, 0.051], ["Ga", 0.1665, 0.1662, 0.0512], ["Ga", 0.3336, 0.5003, 0.0511], ["Ga", 0.4988, 0.833, 0.0519], ["Ga", 0.4997, 0.3343, 0.052], ["Ga", 0.6669, 0.6661, 0.0524], ["Ga", 0.8357, 0.9997, 0.052], ["Ga", 0.6651, 0.1664, 0.0522], ["Ga", 0.8314, 0.5002, 0.0514], ["Ga", 0.9984, 0.832, 0.0512], ["Ga", 0.0019, 0.3349, 0.0523], ["N", 0.0, 0.5, 0.0647], ["N", 0.1667, 0.8333, 0.0647], ["N", 0.0, 0.0, 0.0647], ["N", 0.1667, 0.3333, 0.0647], ["N", 0.3333, 0.6667, 0.0647], ["N", 0.3333, 0.1667, 0.0647], ["N", 0.5, 0.5, 0.0647], ["N", 0.6667, 0.8333, 0.0647], ["N", 0.5, 0.0, 0.0647], ["N", 0.6667, 0.3333, 0.0647], ["N", 0.8333, 0.6667, 0.0647], ["N", 0.8333, 0.1667, 0.0647], ["Ga", 0.0, 0.5, 0.1039], ["Ga", 0.1667, 0.8333, 0.1039], ["Ga", 0.0, 0.0, 0.1039], ["Ga", 0.1667, 0.3333, 0.1039], ["Ga", 0.3333, 0.6667, 0.1039], ["Ga", 0.3333, 0.1667, 0.1039], ["Ga", 0.5, 0.5, 0.1039], ["Ga", 0.6667, 0.8333, 0.1039], ["Ga", 0.5, 0.0, 0.1039], ["Ga", 0.6667, 0.3333, 0.1039], ["Ga", 0.8333, 0.6667, 0.1039], ["Ga", 0.8333, 0.1667, 0.1039], ["N", 0.1667, 0.6667, 0.1167], ["N", 0.3333, 1.0, 0.1167], ["N", 0.1667, 0.1667, 0.1167], ["N", 0.3333, 0.5, 0.1167], ["N", 0.5, 0.8333, 0.1167], ["N", 0.5, 0.3333, 0.1167], ["N", 0.6667, 0.6667, 0.1167], ["N", 0.8333, 1.0, 0.1167], ["N", 0.6667, 0.1667, 0.1167], ["N", 0.8333, 0.5, 0.1167], ["N", 0.0, 0.8333, 0.1167], ["N", 1.0, 0.3333, 0.1167], ["Ga", 0.1667, 0.6667, 0.1558], ["Ga", 0.3333, 1.0, 0.1558], ["Ga", 0.1667, 0.1667, 0.1558], ["Ga", 0.3333, 0.5, 0.1558], ["Ga", 0.5, 0.8333, 0.1558], ["Ga", 0.5, 0.3333, 0.1558], ["Ga", 0.6667, 0.6667, 0.1558], ["Ga", 0.8333, 1.0, 0.1558], ["Ga", 0.6667, 0.1667, 0.1558], ["Ga", 0.8333, 0.5, 0.1558], ["Ga", 0.0, 0.8333, 0.1558], ["Ga", 1.0, 0.3333, 0.1558], ["N", 0.0, 0.5, 0.1686], ["N", 0.1667, 0.8333, 0.1686], ["N", 0.0, 0.0, 0.1686], ["N", 0.1667, 0.3333, 0.1686], ["N", 0.3333, 0.6667, 0.1686], ["N", 0.3333, 0.1667, 0.1686], ["N", 0.5, 0.5, 0.1686], ["N", 0.6667, 0.8333, 0.1686], ["N", 0.5, 0.0, 0.1686], ["N", 0.6667, 0.3333, 0.1686], ["N", 0.8333, 0.6667, 0.1686], ["N", 0.8333, 0.1667, 0.1686], ["Ga", 0.0, 0.5, 0.2077], ["Ga", 0.1667, 0.8333, 0.2077], ["Ga", 0.0, 0.0, 0.2077], ["Ga", 0.1667, 0.3333, 0.2077], ["Ga", 0.3333, 0.6667, 0.2077], ["Ga", 0.3333, 0.1667, 0.2077], ["Ga", 0.5, 0.5, 0.2077], ["Ga", 0.6667, 0.8333, 0.2077], ["Ga", 0.5, 0.0, 0.2077], ["Ga", 0.6667, 0.3333, 0.2077], ["Ga", 0.8333, 0.6667, 0.2077], ["Ga", 0.8333, 0.1667, 0.2077], ["N", 0.1667, 0.6667, 0.2205], ["N", 0.3333, 1.0, 0.2205], ["N", 0.1667, 0.1667, 0.2205], ["N", 0.3333, 0.5, 0.2205], ["N", 0.5, 0.8333, 0.2205], ["N", 0.5, 0.3333, 0.2205], ["N", 0.6667, 0.6667, 0.2205], ["N", 0.8333, 1.0, 0.2205], ["N", 0.6667, 0.1667, 0.2205], ["N", 0.8333, 0.5, 0.2205], ["N", 0.0, 0.8333, 0.2205], ["N", 1.0, 0.3333, 0.2205], ["H", 0.3333, 1.0, 0.2409], ["H", 0.1667, 0.1667, 0.2409], ["H", 0.3333, 0.5, 0.2409], ["H", 0.5, 0.8333, 0.2409], ["H", 0.6667, 0.6667, 0.2409], ["H", 0.6667, 0.1667, 0.2409], ["H", 0.8333, 0.5, 0.2409], ["H", 0.0, 0.8333, 0.2409], ["H", 1.0, 0.3333, 0.2409], ["O", 0.6731, 0.8528, 0.967], ["O", 0.5896, 0.7076, 0.7569], ["O", 0.8765, 0.91, 0.7654], ["O", 0.059, 0.7864, 0.7901], ["O", 0.55, 0.5024, 0.7328], ["O", 0.3539, 0.46, 0.7057], ["Sc", 0.0097, 0.3315, 0.6255], ["O", 0.6023, 0.2745, 0.9651], ["O", 0.7487, 0.2637, 0.8946], ["O", 0.8369, 0.6691, 0.6007], ["B", 0.0486, 0.5424, 0.8421], ["O", 0.1967, 0.0262, 0.6338], ["O", 0.9469, 0.1806, 0.6522], ["O", 0.1503, 0.6676, 0.6858], ["B", 0.6205, 0.6076, 0.7521], ["Sc", 0.6606, 0.6674, 0.6229], ["Sc", 0.0546, 0.0924, 0.7571], ["O", 0.3667, 0.7383, 0.7245], ["B", 0.5618, 0.7154, 0.916], ["O", 0.5024, 0.5068, 0.5991], ["O", 0.8534, 0.3006, 0.9476], ["O", 0.3219, 0.1748, 0.8286], ["B", 0.4909, 0.5081, 0.7078], ["O", 0.3456, 0.7165, 0.5951], ["O", 0.7809, 0.6535, 0.9624], ["B", 0.0992, 0.2862, 0.9375], ["O", 0.7236, 0.0497, 0.7372], ["B", 0.2364, 0.9304, 0.9039], ["O", 0.5412, 0.8216, 0.9292], ["O", 0.1915, 0.4231, 0.6555], ["O", 0.6901, 0.9992, 0.6346], ["O", 0.2235, 0.9044, 0.6829], ["B", 0.6524, 0.6212, 0.952], ["O", 0.6879, 0.5063, 0.644], ["O", 0.8539, 0.3505, 0.6434], ["O", 0.5633, 0.9932, 0.9613], ["O", 0.3685, 0.0196, 0.73], ["Sc", 0.9811, 0.8313, 0.6269], ["O", 0.1353, 0.31, 0.9618], ["O", 0.2345, 0.1208, 0.7812], ["O", 0.0134, 0.5035, 0.9209], ["B", 0.9474, 0.437, 0.9449], ["Sc", 0.9237, 0.2737, 0.7375], ["O", 0.1953, 0.8192, 0.8288], ["O", 0.0847, 0.1411, 0.7182], ["Sc", 0.1732, 0.6907, 0.9422], ["O", 0.5757, 0.1536, 0.8587], ["O", 0.8137, 0.7825, 0.6486], ["B", 0.1861, 0.0157, 0.6038], ["Sc", 0.0638, 0.2409, 0.684], ["B", 0.4713, 0.9378, 0.7891], ["O", 0.5894, 0.0346, 0.8982], ["O", 0.7301, 0.5967, 0.7629], ["O", 0.2785, 0.9931, 0.8802], ["O", 0.1784, 0.3571, 0.6], ["Sc", 0.9269, 0.765, 0.7565], ["Sc", 0.5573, 0.3424, 0.6713], ["O", 0.4838, 0.1866, 0.9261], ["O", 0.705, 0.8681, 0.5983], ["O", 0.0491, 0.9901, 0.9614], ["O", 0.9948, 0.2206, 0.7667], ["Sc", 0.9525, 0.3581, 0.8919], ["Sc", 0.6926, 0.9066, 0.7656], ["B", 0.0795, 0.7305, 0.8126], ["B", 0.2449, 0.1479, 0.6489], ["B", 0.2824, 0.1535, 0.8049], ["B", 0.4045, 0.8382, 0.6082], ["O", 0.3131, 0.1325, 0.5938], ["O", 0.4206, 0.2098, 0.7028], ["B", 0.7442, 0.0001, 0.6108], ["O", 0.4668, 0.9733, 0.597], ["O", 0.4969, 0.6891, 0.8923], ["O", 0.3889, 0.8504, 0.853], ["O", 0.4069, 0.8332, 0.6358], ["O", 0.5768, 0.2401, 0.7394], ["B", 0.4651, 0.1621, 0.7246], ["O", 0.474, 0.6518, 0.6372], ["O", 0.4242, 0.7416, 0.6758], ["O", 0.9719, 0.468, 0.5985], ["O", 0.4054, 0.0051, 0.7989], ["O", 0.5681, 0.1871, 0.652], ["B", 0.2592, 0.7612, 0.844], ["B", 0.1284, 0.7694, 0.675], ["B", 0.7155, 0.0748, 0.7109], ["O", 0.108, 0.9373, 0.7421], ["O", 0.1884, 0.6232, 0.8503], ["O", 0.5805, 0.55, 0.6866], ["B", 0.1187, 0.9348, 0.9486], ["O", 0.8856, 0.4299, 0.7436], ["Sc", 0.2063, 0.0561, 0.7065], ["O", 0.9704, 0.4247, 0.8557], ["O", 0.3507, 0.1908, 0.9637], ["O", 0.1532, 0.9544, 0.9219], ["O", 0.1749, 0.1403, 0.6715], ["Sc", 0.3855, 0.0413, 0.8457], ["O", 0.5274, 0.5332, 0.9642], ["O", 0.6007, 0.0255, 0.6948], ["O", 0.3847, 0.8363, 0.7683], ["O", 0.0776, 0.4185, 0.71], ["O", 0.8407, 0.1739, 0.6992], ["O", 0.7302, 0.4279, 0.6933], ["Sc", 0.7959, 0.6297, 0.6781], ["Sc", 0.3379, 0.4386, 0.6257], ["Sc", 0.4793, 0.1513, 0.6175], ["O", 0.8347, 0.1293, 0.5981], ["Sc", 0.3955, 0.884, 0.6972], ["O", 0.0495, 0.0061, 0.598], ["B", 0.635, 0.1511, 0.8816], ["O", 0.2696, 0.824, 0.9109], ["O", 0.0034, 0.5318, 0.9656], ["B", 0.4403, 0.7435, 0.6489], ["Sc", 0.4434, 0.836, 0.8917], ["O", 0.1547, 0.8438, 0.9627], ["O", 0.8997, 0.6652, 0.7181], ["Sc", 0.2499, 0.9316, 0.7668], ["O", 0.0035, 0.5937, 0.8212], ["B", 0.4713, 0.2217, 0.9513], ["B", 0.5899, 0.8859, 0.9534], ["Sc", 0.0271, 0.577, 0.72], ["Sc", 0.7153, 0.4408, 0.7337], ["O", 0.061, 0.2736, 0.9134], ["B", 0.3073, 0.7538, 0.7468], ["O", 0.1684, 0.7165, 0.7474], ["O", 0.3671, 0.2697, 0.6417], ["Sc", 0.7465, 0.1568, 0.6601], ["O", 0.0138, 0.7329, 0.6592], ["O", 0.1648, 0.8744, 0.5983], ["O", 0.6426, 0.6676, 0.9265], ["O", 0.6393, 0.3036, 0.5973], ["Sc", 0.6511, 0.1732, 0.9329], ["O", 0.3087, 0.6823, 0.9636], ["Sc", 0.2605, 0.5517, 0.6895], ["Sc", 0.8033, 0.4538, 0.6186], ["O", 0.5951, 0.951, 0.794]]}, "definitions": "The barrier for holes is the channel's valence edge less the insulator's, and that for electrons is the insulator's conduction edge less the channel's. By our own rule, the glass's valence edge passes over one filled level for every 20 anions, which in oxides usually puts it 0.2 to 0.7 eV under the highest, and with nitrogen can put it further. Its conduction edge passes over up to as many empty levels that are spread over fewer than ten atoms.", "run_times": ["r²SCAN and HSE06 on the channel's crystal (4 atoms): 11 s on 16 vCPUs (Intel Xeon).", "melt, quench and vibrations of the glass with PET-MAD, 6 runs (120 atoms): 2,685 to 4,186 s each on 4 vCPUs (AMD EPYC).", "r²SCAN relaxation of the glass in the DFT code, 6 runs (120 atoms): 204 to 570 s each on 16 vCPUs (AMD EPYC, Intel Xeon).", "levels of the glass in the DFT code, once with HSE06 and twice with dielectric-dependent PBE0, 6 runs (120 atoms): 371 to 1,030 s each on 16 vCPUs (AMD EPYC, Intel Xeon).", "melt and quench of the insulator on the channel with PET-MAD, 10 runs (302 atoms): 877 to 1,706 s each on 16 vCPUs (AMD EPYC, Intel Xeon).", "r²SCAN relaxation of the stack in the DFT code, 10 runs (392 atoms): 403 to 826 s each on 16 vCPUs (AMD EPYC, Intel Xeon)."]}